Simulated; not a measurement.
{"formula": "Ba3BN3", "space_group": "P4/mmm", "property": "Seebeck coefficient against doping and temperature", "of": {"carriers": "electrons"}, "method": {"name": "Boltzmann equation at a constant relaxation time, on r²SCAN's bands with spin–orbit coupling", "program": "The DFT code and BoltzTraP2 26.3.1", "known_error": "In our tests on 18 doped crystals with gaps under 1 eV in r²SCAN, it missed 76 measured coefficients by 24 μV/K in the median, and nine in ten by under 100. Our checks add no k-points between the lines that a note describes, so a value can occasionally be off by several times what they show, above all where many bands cross near an edge, as in a supercell."}, "notes": ["Each mass is that of one parabolic band with as many electrons and the same conductivity or Seebeck coefficient. Those are of the electrons alone, and count the undoped crystal's own among them.", "The values without an axis are for grains of all orientations side by side.", "While one sign of carrier conducts, the coefficient depends on how the relaxation time changes with energy, and not on its length. The second set of values has scattering in proportion to the density of states, which in doped crystals missed measurements by more, nearly always falling short, and sometimes had the wrong sign.", "Doping only moves the Fermi level in the static crystal's bands, which is crude at 10²¹ per cm³. Phonon drag and polarons are left out, and whether the crystal can be so doped or so heated isn't calculated."], "caution": "Some of these results are doubtful; see the notes after them.", "structure": {"cell": {"a": 4.127, "c": 8.67}, "sites": [["Ba", "1a", 0, 0, 0], ["Ba", "2h", 0.5, 0.5, 0.29], ["B", "1b", 0, 0, 0.5], ["N", "1c", 0.5, 0.5, 0], ["N", "2g", 0, 0, 0.3439]], "relaxed_in": "r²SCAN", "starting_structure": "a calculated one from the Open Quantum Materials Database"}, "values": {"net_doping_per_cm3": [1e+18, 1e+19, 1e+20, 1e+21], "seebeck_coefficient_microvolt_per_K": {"300 K": [-411, -220, -73, -42], "600 K": [-502, -309, -136, -77], "900 K": [-304, -365, -196, -109]}, "seebeck_coefficient_with_scattering_by_density_of_states_microvolt_per_K": {"300 K": [-364, -177, -45, 5], "600 K": [-451, -256, -86, 11], "900 K": [-424, -302, -121, -3]}, "seebeck_coefficient_by_axis_microvolt_per_K": {"a": {"300 K": [-411, -220, -74, -29], "600 K": [-502, -309, -136, -58], "900 K": [-299, -360, -188, -87]}, "c": {"300 K": [-410, -219, -67, -87], "600 K": [-502, -307, -140, -140], "900 K": [-348, -406, -256, -176]}}, "conductivity_over_relaxation_time_1e18_per_ohm_m_s": {"300 K": [0.063, 0.62, 5.9, 42], "600 K": [0.06, 0.6, 5.7, 41], "900 K": [0.13, 0.57, 5.4, 41]}, "conductivity_over_relaxation_time_by_axis_1e18_per_ohm_m_s": {"a": {"300 K": [0.084, 0.84, 8.0, 49], "600 K": [0.081, 0.81, 7.7, 48], "900 K": [0.17, 0.77, 7.1, 46]}, "c": {"300 K": [0.02, 0.2, 1.8, 27], "600 K": [0.019, 0.19, 1.7, 28], "900 K": [0.041, 0.19, 1.9, 30]}}, "undoped_seebeck_coefficient_microvolt_per_K": {"600 K": -243, "900 K": -171}, "undoped_seebeck_coefficient_with_scattering_by_density_of_states_microvolt_per_K": {"600 K": -622, "900 K": -434}, "undoped_seebeck_coefficient_by_axis_microvolt_per_K": {"a": {"600 K": -218, "900 K": -167}, "c": {"600 K": -511, "900 K": -209}}, "undoped_conductivity_over_relaxation_time_1e18_per_ohm_m_s": {"600 K": 0.0045, "900 K": 0.1}, "undoped_conductivity_over_relaxation_time_by_axis_1e18_per_ohm_m_s": {"a": {"600 K": 0.0062, "900 K": 0.14}, "c": {"600 K": 0.0011, "900 K": 0.033}}, "undoped_carriers_of_each_sign_per_cm3": {"600 K": 5.3e+16, "900 K": 1.3e+18}, "fermi_level_above_the_conduction_band_bottom_eV": {"300 K": [-0.06, 0.01, 0.14, 0.46], "600 K": [-0.17, -0.05, 0.12, 0.44], "900 K": [-0.26, -0.13, 0.08, 0.42]}, "conductivity_mass_in_electron_masses": {"300 K": [0.45, 0.45, 0.48, 0.68], "600 K": [0.47, 0.47, 0.49, 0.68], "900 K": [0.5, 0.5, 0.52, 0.69]}, "seebeck_mass_in_electron_masses": {"300 K": [0.52, 0.53, 0.54, 1.4], "600 K": [0.54, 0.55, 0.57, 1.3], "900 K": [0.61, 0.61, 0.67, 1.3]}, "highest_power_factor_over_relaxation_time_1e10_W_per_m_K2_s": {"300 K": 7.2, "600 K": 24, "900 K": 49}, "doping_at_that_power_factor_per_cm3": {"300 K": 1e+21, "600 K": 1e+21, "900 K": 1e+21}, "seebeck_coefficient_at_that_power_factor_microvolt_per_K": {"300 K": -42, "600 K": -77, "900 K": -109}, "with_a_coefficient_of_at_least_100_microvolt_per_K": {"highest_power_factor_over_relaxation_time_1e10_W_per_m_K2_s": {"300 K": 3.6, "600 K": 11}, "doping_at_that_power_factor_per_cm3": {"300 K": 3e+19, "600 K": 2e+20}, "seebeck_coefficient_at_that_power_factor_microvolt_per_K": {"300 K": -131, "600 K": -101}}, "gap_of_these_bands_eV": 0.75}, "ground_state": {"method": "r²SCAN", "program": "dft", "energy_above_hull_meV_per_atom": 8, "magnetic_order": "none"}, "notes_on_the_results": {"notes": ["The undoped crystal's own electrons and holes change the coefficient by 10 μV/K or more up to 10¹⁹ per cm³ at 900 K, and the second set's often at heavier doping and lower temperature too. Those values hang on the gap, and on giving electrons and holes the same relaxation time. r²SCAN usually makes a gap too narrow. HSE06 gives these bands a gap of 1.31 eV.", "The bands have a gap of 0.75 eV, against a gap of 0.81 eV without spin–orbit coupling.", "Within 0.3 eV of their bottom, the conduction bands have minima at Γ (one valley).", "The sums count the calculated bands' states within 1.2 eV of the band edges, with BoltzTraP2's limit on the Fermi function's argument (fd._FD_XMAX) set to 60. For the second set, our script finds the mean squared velocity at each energy in bins of 0.005 meV, on up to eight randomly shifted k-meshes.", "BoltzTraP2 interpolated the bands from 471 k-points that symmetry leaves distinct, and misses further points near the edges by about 1 meV. The crystal's lattice planes lie up to 8.7 Å apart, so each k-point near a band edge was put on a line of 12 across the zone, at right angles to those planes. As a check, the sums were repeated with lines of half as many, and with a Fourier series that is smoother from one line to the next, each time with other random shifts. That changes the given tables of Seebeck coefficients and conductivities by 4% or less, with a coefficient's size taken as at least 86 μV/K and at most 500.", "The undoped values hang on the gap, and the coefficient above all on the assumption that electrons and holes have the same relaxation time. At 600 K they hold only for a perfect crystal, since a real one's defects can outnumber so few carriers. At 300 K so few carriers cross the gap that they aren't given.", "The highest power factor is sought among the dopings of 10¹⁷ to 10²¹ per cm³ that give the coefficient the carriers' own sign, and leave the Fermi level within 0.5 eV of the gap. At 300, 600 and 900 K it is still rising at one of those limits. At 300 and 600 K its coefficient is under 100 μV/K in size, so the carriers' own conduction of heat would leave a poor thermoelectric.", "The remaining notes are on the crystal's structure and ground state.", "At its size, the gap in r²SCAN is typically 20 to 40% too narrow, by our tests, and can be under half the real one."]}, "run_times": {"this_property": ["r²SCAN+SOC single point with band energies, 3 runs (7 atoms, 128 k-points): from 8 s (bands at 134 k-points) to 12 s (bands at 40 k-points) on 16 vCPUs, summing to 30 s.", "r²SCAN+SOC single point with band energies, 2 runs (7 atoms, 128 k-points, bands at 138 k-points): 90 s to 2.8 min each on 4 vCPUs (Intel Xeon).", "BoltzTraP2, band interpolation and Boltzmann transport, 3 runs (7 atoms, 6 bands): from 11 s to 11 s (both of those: 471 irreducible k-points) on 4 vCPUs (AMD EPYC), summing to 33 s.", "BoltzTraP2, band interpolation and search for valleys (7 atoms, 6 bands, 201 irreducible k-points): 4 s on 4 vCPUs (AMD EPYC).", "Together these used 28 vCPU-minutes."]}}